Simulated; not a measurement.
{"formula": "NpO2F2", "space_group": "R-3m", "property": "electronic permittivity and Born charges", "method": {"name": "HSE06 perturbation theory, with the ions held, on the structure from r²SCAN+rVV10, in its magnetic order and averaged over that order's domains", "program": "dft", "known_error": "In our tests of HSE06 on 15 magnetic insulators, beside four in which it gave no value or didn't finish, the electronic permittivity was typically 6% from the measured one, and no crystal's mean error was much over 10%, except in two compounds of Eu, whose values were 20 and 51% too high, but no tested crystal was made of layers or chains."}, "notes": ["The indices and the reflectance, at normal incidence, hold well below the gap and above the vibrations, and the polarisability is by Clausius and Mossotti's relation. A single permittivity is a mean over directions, and the single index and the reflectance follow from the mean electronic permittivity. The principal indices are listed lowest first, and the birefringence is their spread.", "Tensors have x along a and y in the plane of a and b, and a Born tensor is that of the atom at its site's listed position, with a row for each direction of the field.", "The structure's stability wasn't tested in HSE06.", "The remaining notes are on the crystal's structure and ground state.", "A partly filled 5f shell has several states in r²SCAN, and a calculation can end in one that is up to 0.1 eV per atom above the lowest, with another gap and another ranking of the magnetic orders.", "The ground state's moments on neptunium are the spins alone, without the orbital moments that spin–orbit coupling brings. The real moments on neptunium, and their order, may be quite different, or they may vanish.", "r²SCAN puts the filled 5f levels of neptunium too high and the empty ones too low, so the real gap may be much wider than r²SCAN's, as it was by 1.5 to 2 eV in our tests of three dioxides.", "The ground state's two gaps alone don't show whether spin–orbit coupling has inverted the bands.", "With spin–orbit coupling a gap in r²SCAN+rVV10 is usually too narrow, unless the bands are inverted, so it needn't be nearer the real one than the gap without.", "r²SCAN+rVV10 can choose the wrong magnetic order, or give one to a crystal that really has none."], "caution": "Some of these results are doubtful; see the notes after them.", "values": {"electronic_permittivity": 2.62, "refractive_index": 1.62, "principal_refractive_indices": [1.586, 1.586, 1.687], "birefringence": 0.101, "reflectance_below_the_gap": 0.056, "electronic_polarisability_Å3_per_formula_unit": 6.34, "electronic_permittivity_tensor": [[2.51, 0, 0], [0, 2.51, 0], [0, 0, 2.85]], "born_charges_e": [{"site": "Np", "mean": 4.71, "tensor": [[4.47, 0, 0], [0, 4.47, 0], [0, 0, 5.19]]}, {"site": "O", "mean": -1.02, "tensor": [[-0.41, 0, 0], [0, -0.41, 0], [0, 0, -2.24]]}, {"site": "F", "mean": -1.33, "tensor": [[-1.83, 0, 0], [0, -1.83, 0], [0, 0, -0.35]]}]}, "structure": {"cell": {"a": 4.176, "c": 15.014}, "sites": [["Np", "3a", 0, 0, 0], ["O", "6c", 0, 0, 0.1151], ["F", "6c", 0, 0, 0.335]], "relaxed_in": "r²SCAN+rVV10", "starting_structure": "a calculated one from the Materials Project"}, "ground_state": {"method": "r²SCAN+rVV10", "program": "dft", "energy_above_hull_meV_per_atom": 11, "magnetic_order": "antiferromagnetic", "kind_of_order_is_decided_in_this_method": false}, "notes_on_the_results": {"notes": ["Where the gap without exact exchange is narrow or closed, as it is here, HSE06's electronic permittivity can be far off.", "Spin–orbit coupling may invert the bands, and these values, which leave it out, could then be far off.", "The remaining notes are on the crystal's structure and ground state.", "The crystal lies 11 meV per atom above another structure of this formula, one from the Materials Project in space group R-3m too, with much the same sites.", "The magnetic order is undecided, since the lowest states are too close to rank with confidence.", "The pattern of the opposed spins is in doubt, since the order that was lowest in rougher runs seems to lack a change of structure by which the ground state gained.", "In its magnetic order, a distortion strains the crystal by up to 0.8%, which is averaged out in the structure that is given."]}, "run_times": {"this_property": ["HSE06 single point (20 atoms, 36 k-points, spin-polarised): 9.8 min on 16 vCPUs (AMD EPYC).", "HSE06 DFPT permittivity and Born charges with their ground state (20 atoms, 36 k-points, spin-polarised): 29 min on 32 vCPUs (Intel Xeon).", "Together these used 18 vCPU-hours."]}}